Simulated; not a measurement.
{"formula": "ScInO3", "space_group": "R-3", "property": "infrared spectrum", "method": {"name": "r²SCAN, from the harmonic vibrations at Γ and the Born charges", "program": "dft", "known_error": "In our tests of r²SCAN on 200 measured infrared and Raman lines of 41 crystals, half of the frequencies were within 1.6% and nine in ten within 7%, soft ones worst, but no intensity was compared with a measurement."}, "notes": ["By symmetry, the optical modes are 5Ag + 5Eg, seen in Raman spectra alone; and 4Au + 4Eu, seen in infrared spectra alone.", "Only a few kinds of bond are examined in naming a mode's motion, so it may also stretch others.", "The lines are at their harmonic, transverse frequencies. Stability away from Γ wasn't calculated. Intensities are areas, averaged over directions and for a mole of the formula as it's written. A relative one has the largest as 100, and is null where symmetry forbids the line. Brackets give the direction of the field that is absorbed. Only the main shares of the kinetic energy are given.", "The remaining notes are on the crystal's structure and ground state.", "The gap in r²SCAN is typically 20 to 30% too narrow, by our tests."], "values": {"infrared_active_lines": 8, "strongest_line_cm-1": 409, "its_intensity_km_per_mol": 1860, "total_intensity_km_per_mol": 4629, "highest_polar_longitudinal_frequency_cm-1": 672, "lines": [{"frequency_cm-1": 143, "symmetry": "Ag", "relative_intensity": null, "raman_active": true, "kinetic_energy": "In 93%"}, {"frequency_cm-1": 195, "symmetry": "Eg", "relative_intensity": null, "raman_active": true, "kinetic_energy": "In 92%"}, {"frequency_cm-1": 216, "symmetry": "Eu (⊥ c)", "relative_intensity": 0, "raman_active": false, "kinetic_energy": "Sc 48%, In 38%"}, {"frequency_cm-1": 241, "symmetry": "Ag", "relative_intensity": null, "raman_active": true, "kinetic_energy": "Sc 93%"}, {"frequency_cm-1": 255, "symmetry": "Au (∥ c)", "relative_intensity": 35, "raman_active": false, "kinetic_energy": "O 68%, In 31%", "motion": "stretches In–O"}, {"frequency_cm-1": 271, "symmetry": "Eg", "relative_intensity": null, "raman_active": true, "kinetic_energy": "O 97%"}, {"frequency_cm-1": 311, "symmetry": "Eu (⊥ c)", "relative_intensity": 62, "raman_active": false, "kinetic_energy": "O 81%, Sc 18%"}, {"frequency_cm-1": 320, "symmetry": "Eg", "relative_intensity": null, "raman_active": true, "kinetic_energy": "Sc 71%, O 27%"}, {"frequency_cm-1": 341, "symmetry": "Au (∥ c)", "relative_intensity": 13, "raman_active": false, "kinetic_energy": "Sc 71%, O 15%"}, {"frequency_cm-1": 374, "symmetry": "Ag", "relative_intensity": null, "raman_active": true, "kinetic_energy": "O 99%"}, {"frequency_cm-1": 408, "symmetry": "Eg", "relative_intensity": null, "raman_active": true, "kinetic_energy": "O 74%, Sc 23%", "motion": "stretches Sc–O and In–O"}, {"frequency_cm-1": 409, "symmetry": "Eu (⊥ c)", "relative_intensity": 100, "raman_active": false, "kinetic_energy": "O 87%", "motion": "stretches Sc–O and In–O"}, {"frequency_cm-1": 478, "symmetry": "Au (∥ c)", "relative_intensity": 28, "raman_active": false, "kinetic_energy": "O 94%", "motion": "stretches In–O and Sc–O"}, {"frequency_cm-1": 481, "symmetry": "Ag", "relative_intensity": null, "raman_active": true, "kinetic_energy": "O 98%", "motion": "stretches In–O and Sc–O"}, {"frequency_cm-1": 485, "symmetry": "Eu (⊥ c)", "relative_intensity": 10, "raman_active": false, "kinetic_energy": "O 96%", "motion": "stretches In–O and Sc–O"}, {"frequency_cm-1": 559, "symmetry": "Eg", "relative_intensity": null, "raman_active": true, "kinetic_energy": "O 97%", "motion": "stretches In–O and Sc–O"}, {"frequency_cm-1": 570, "symmetry": "Au (∥ c)", "relative_intensity": 0, "raman_active": false, "kinetic_energy": "O 100%", "motion": "stretches Sc–O and In–O"}, {"frequency_cm-1": 632, "symmetry": "Ag", "relative_intensity": null, "raman_active": true, "kinetic_energy": "O 100%", "motion": "stretches In–O and Sc–O"}]}, "structure": {"cell": {"a": 5.418, "c": 14.408}, "sites": [["Sc", "6c", 0, 0, 0.1455], ["In", "6c", 0, 0, 0.3579], ["O", "18f", 0.0082, 0.3029, 0.7519]], "relaxed_in": "r²SCAN", "starting_structure": "a calculated one from the Open Quantum Materials Database"}, "ground_state": {"method": "r²SCAN", "program": "dft", "energy_above_hull_meV_per_atom": 37, "magnetic_order": "none"}, "notes_on_the_results": {"notes": ["The Born charges, as means over directions and each element's atoms, are 3.84 for Sc, 3.41 for In and −2.42 for O. A line's dipole needn't follow from the mean Born charges, since their principal values run from −3.01 to −1.68 for O."]}, "run_times": {"this_property": ["r²SCAN DFPT Γ-point phonons, permittivity and Born charges with their ground state (10 atoms, 98 k-points, further k-points of its own for the field's response): 34 s on 4 vCPUs (Intel Xeon Platinum 8488C)."]}}